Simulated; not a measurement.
{"formula": "Pt2Bi3Sb", "space_group": "P2_1", "property": "relaxed structure and formation energy", "method": {"name": "r²SCAN+rVV10", "program": "dft", "known_error": "On compounds with a large volume per atom in our tests, it missed measured formation enthalpies by 0.06 eV per atom and volumes by 1.7% on average. Its competing phases and elements may have used any of our builds. Put on one zero, their energies agreed within 0.13 meV per atom in nine of ten, but about one magnetic run in fifty ended in another state."}, "notes": ["A learned potential took the relaxation's first steps, and DFT finished it. No distortion of lower symmetry was looked for, except any that an order of spins or orbitals brings, so the crystal may be unstable against one.", "The values with spin–orbit coupling rest on a further run, with no atom moved. All the others leave it out. In our tests on four compounds of Pb, formation energies lay 0.12 eV per atom below measured enthalpies on average without the coupling, and 0.03 below with it.", "The hull is built from a list of measured and predicted phases of these elements, in the same method. Most of those were relaxed by a learned potential and then loosely by DFT, which in a few left the potential's cell as it was.", "In our tests the cohesive energies of 22 transition metals missed by 0.4 eV per atom on average, and a compound carries its elements' errors in proportion.", "Without spin–orbit coupling, which lowers free atoms of Tl, Pb, Bi and Po, the cohesive energy is too high.", "The states at the Fermi level are averaged over about 0.1 eV.", "A label such as Pt1 counts that element's sites, in the structure's order.", "The formation energy is relative to fcc Pt, rhombohedral Bi and rhombohedral Sb.", "Our list of phases has no other structure of this formula, so none was compared.", "The relaxed crystal is itself among the listed phases, one from the Materials Project."], "structure": {"cell": {"a": 6.67, "b": 6.674, "c": 6.672, "beta": 91.26}, "sites": [["Pt", "2a", 0.2386, 0, 0.5001], ["Pt", "2a", 0.248, 0.4897, 0.9895], ["Bi", "2a", 0.118, 0.8646, 0.8708], ["Bi", "2a", 0.3745, 0.6221, 0.3716], ["Bi", "2a", 0.3797, 0.1218, 0.1308], ["Sb", "2a", 0.1245, 0.3664, 0.6242]], "relaxed_in": "r²SCAN+rVV10", "before_relaxation": {"source": "a calculated one from the Materials Project", "space_group": "P2_1", "cell": {"a": 6.765, "b": 6.767, "c": 6.768, "beta": 91.1}, "sites": [["Pt", "2a", 0.2372, 0, 0.4995], ["Pt", "2a", 0.2472, 0.4896, 0.9899], ["Bi", "2a", 0.1197, 0.8649, 0.8708], ["Bi", "2a", 0.374, 0.6187, 0.3747], ["Bi", "2a", 0.3791, 0.122, 0.1297], ["Sb", "2a", 0.1229, 0.3658, 0.6266]]}}, "values": {"formation_energy_eV_per_atom": -0.325, "energy_above_hull_meV_per_atom": 13, "cohesive_energy_eV_per_atom": 4.11, "band_gap_eV": 0.0, "states_at_fermi_level_per_eV_per_atom": 0.23, "unenhanced_sommerfeld_coefficient_mJ_per_K2_per_mol_of_atoms": 0.55, "density_g_per_cm3": 12.74, "volume_Å3_per_atom": 24.74, "magnetic_order": "none", "formation_energy_with_spin_orbit_eV_per_atom": -0.264, "band_gap_with_spin_orbit_eV": 0.0, "states_at_fermi_level_with_spin_orbit_per_eV_per_atom": 0.17, "dimensions_of_bonding": 3, "is_polar": true, "nearest_neighbours_Å": {"Pt–Sb": 2.68, "Pt–Bi": 2.76}, "neighbours": {"Pt1": "2 Sb at 2.69 and 2.70 Å and 4 Bi (1 at 2.77, 1 at 2.78 and 2 at 2.82 Å)", "Pt2": "1 Sb at 2.68 Å and 5 Bi (2 at 2.76, 2 at 2.77 and 1 at 2.81 Å)", "Bi1": "3 Pt (2 at 2.76 and 1 at 2.77 Å) and 1 Bi at 2.98 Å", "Bi2": "3 Pt (1 at 2.81 and 2 at 2.82 Å) and 1 Sb at 2.94 Å", "Bi3": "3 Pt (2 at 2.77 and 1 at 2.78 Å) and 1 Bi at 2.98 Å", "Sb": "3 Pt (1 at 2.68, 1 at 2.69 and 1 at 2.70 Å) and 1 Bi at 2.94 Å"}, "lowest_mixture_of_other_formulas": [{"formula": "PtBi2", "space_group": "Pbca", "share_of_atoms": 0.75, "formation_energy_eV_per_atom": -0.274, "structure_is_from": "the Materials Project"}, {"formula": "PtSb2", "space_group": "Pa-3", "share_of_atoms": 0.25, "formation_energy_eV_per_atom": -0.53, "structure_is_from": "the Materials Project"}], "energy_above_that_mixture_meV_per_atom": 13}, "notes_on_the_results": {"notes": ["No lower state came from starting with parallel spins.", "It has no gap, as the valence and conduction bands overlap, by at least 0.67 eV.", "With spin–orbit coupling it has no gap, as the valence and conduction bands overlap by at least 0.51 eV. Without it there is none, as they overlap by at least 0.67 eV. The two overlaps come from different k-points, so a change in them needn't all be the coupling's."]}, "run_times": {"relaxation_and_ground_state": ["The learned potential PET-MAD, first guess at the structure, which DFT may not use (12 atoms): 13 s on 4 vCPUs (AMD EPYC).", "r²SCAN+rVV10 single point (12 atoms, 36 k-points, spin-polarised): 7 s on 16 vCPUs (AMD EPYC).", "r²SCAN+rVV10 single point, 4 runs (12 atoms): from 26 s (108 k-points, light settings) to 2.1 min (288 k-points) on 4 vCPUs (Intel Xeon), summing to 4.0 min.", "r²SCAN+rVV10 relaxation (12 atoms, 128 k-points, 6 steps): 5 s on one H100 GPU.", "r²SCAN+rVV10 single point with band energies, 3 runs (12 atoms, 150 k-points): from 36 s (bands at 55 k-points) to 3.1 min (bands at 236 k-points) on 4 vCPUs, summing to 5.7 min.", "r²SCAN+rVV10 single point with density of states (12 atoms, 72 k-points, 576-point k-mesh for the density of states): 40 s on 4 vCPUs (AMD EPYC 9R45).", "r²SCAN+rVV10+SOC single point with density of states (12 atoms, 72 k-points, 576-point k-mesh for the density of states): 2.4 min on 16 vCPUs (AMD EPYC).", "r²SCAN+rVV10+SOC single point with band energies (12 atoms, 72 k-points, bands at 15 k-points): 30 s on 16 vCPUs (AMD EPYC).", "Together these used 90 vCPU-minutes and 5 s of an H100."]}}